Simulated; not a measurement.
{"formula": "Y3Ag4Sn2Si2", "space_group": "Immm", "property": "Bader charges", "method": {"name": "r²SCAN, with Bader's analysis of the density", "program": "our DFT code", "known_error": "In our tests on over 100 crystals, our DFT code's and VASP's mean charges of an element differed by 0.01 e in the median, and by about 0.3 e at most, in perchlorates, where our DFT code's match a calculation with all the electrons."}, "notes": ["A Bader charge is not an oxidation state: in a salt it's usually smaller, and in an alloy it also counts how the atoms share the space.", "Our own script averages the atoms' charges, and gives any maximum of the density on a bond between two like atoms of a non-metal or metalloid to those atoms.", "Electrons between the atoms, as in an electride, count as an atom's unless the density has a maximum there.", "The values leave out spin–orbit coupling."], "values": {"mean_charges_e": {"Y": 1.69, "Ag": -0.61, "Sn": -0.39, "Si": -0.93}, "mean_basin_volumes_Å3": {"Y": 16.7, "Ag": 21.6, "Sn": 24.9, "Si": 23.8}}, "structure": {"cell": {"a": 4.445, "b": 7.075, "c": 14.873}, "sites": [["Y", "2a", 0, 0, 0], ["Y", "4j", 0.5, 0, 0.3783], ["Ag", "8l", 0, 0.3027, 0.3446], ["Sn", "4i", 0, 0, 0.2183], ["Si", "4h", 0, 0.171, 0.5]], "relaxed_in": "r²SCAN", "starting_structure": "a calculated one from the Open Quantum Materials Database"}, "ground_state": {"method": "r²SCAN", "program": "our DFT code", "energy_above_hull_meV_per_atom": 7, "magnetic_order": "none"}, "run_times": {"this_property": ["Our DFT code, r²SCAN single point with Bader charges (11 atoms, 432 k-points): 13 s on 16 vCPUs (AMD EPYC)."]}}